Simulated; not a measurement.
{"formula": "Cu2BeSnSe4", "space_group": "I-4", "property": "point defect", "of": {"defect": "interstitial H"}, "method": {"name": "HSE06 supercell at one k-point, with the atoms held where r²SCAN left them after a search in PBEsol, and corrected for its size", "program": "VASP 6.6.1, with our DFT code for the band gap and the permittivities, and pydefect 0.10.1 for the correction", "known_error": "Hydrogen's levels were 0.09 eV from measured ones on average in eight semiconductors."}, "notes": ["Only its likeliest places were calculated, so a lower one may have been missed. Only the nearest neighbours are listed, so longer bonds may be left out.", "The remaining notes are on the crystal's structure and ground state.", "r²SCAN puts Cu's and Ag's filled d levels too high, so such a compound's gap is typically 0.6 to 1.1 eV too narrow, and can close."], "caution": "Some of these results are doubtful; see the notes after them.", "values": {"host_band_gap_eV": 1.2, "stable_charges": [1, -1], "transition_levels": [{"charges": "+1/-1", "above_valence_band_eV": 0.97, "below_conduction_band_eV": 0.23}]}, "structure": {"cell": {"a": 5.593, "c": 11.016}, "sites": [["Cu", "2a", 0, 0, 0], ["Cu", "2c", 0, 0.5, 0.25], ["Be", "2b", 0, 0, 0.5], ["Sn", "2d", 0, 0.5, 0.75], ["Se", "8g", 0.224, 0.2507, 0.3871]], "relaxed_in": "r²SCAN", "starting_structure": "a calculated one, made by putting other elements into a structure from the Materials Project or the Crystallography Open Database and relaxing it with the learned potential PET-OMat"}, "ground_state": {"method": "r²SCAN", "program": "our DFT code", "energy_above_hull_meV_per_atom": 18, "magnetic_order": "none"}, "notes_on_the_results": {"notes": ["Charges from +1 to −1 were calculated, in a supercell of 48 atoms whose images lie 10.4 Å apart. There, at one mean-value k-point, away from Γ, VASP relaxed eleven defect structures with PBEsol, and then, with r²SCAN, the best at each charge that the defect held. A relaxation stops, often at its first step in the second functional, once it is predicted to gain under 4 meV more in the first or 8 meV in the second, and that gain is counted. One that runs out of steps may have up to 50 meV left. The size correction (after Kumagai and Oba) uses a static permittivity of 11.9 to 12.5 by axis, from our DFT code's perturbation theory with r²SCAN. That functional gives this crystal a direct gap of only 0.48 eV, so the permittivity is a rough one, from a coarse k-mesh that avoids the points of high symmetry.", "VASP then ran HSE06 on three of the defect's structures and on the perfect cell, with the atoms held. Those are the states that were stable in r²SCAN or might become so, and the hybrid hasn't tested any other charge. The valence-band top is the perfect cell's highest level, moved by r²SCAN's step from its k-point to the true top, and the gap of 1.2 eV is HSE06's by our DFT code. These values leave out spin–orbit coupling, which narrows the ground state's gap by 0.03 eV.", "As the Fermi level rises through the gap, the defect's charge goes from +1 to −1. (+1/−1) lies 0.97 eV above the valence-band top and 0.23 eV below the conduction-band bottom. It takes more than one electron at once (negative U), and there the charge 0 lies 0.22 eV higher by a hydrogen-like estimate.", "Counting from the valence-band top, the study from r²SCAN's energies, in the same gap, has (+1/−1) at 0.96 eV.", "At a charge of +1, it has 1 Se at 1.57 Å and 1 Cu at 1.82 Å. At a charge of −1, it has 1 Sn at 1.81 Å and 1 Cu at 2.12 Å.", "At a charge of +1, HSE06 leaves a force of 0.9 eV/Å, net of any in the perfect cell, on an atom, so that state might gain up to some tenths of an eV by relaxing."]}, "run_times": {"this_property": ["Our DFT code, r²SCAN single point (8 atoms, 4×4×4 k-mesh): 7 s on 4 vCPUs (AMD EPYC).", "Our DFT code, HSE06 single point with band energies (8 atoms, 5×5×5 k-mesh, bands at 1 k-point): 70 s on 16 vCPUs (AMD EPYC).", "Our DFT code, r²SCAN single point with band energies (8 atoms, 128 k-points, bands at 4 k-points): 10 s on 4 vCPUs (AMD EPYC).", "Our DFT code, r²SCAN DFPT permittivity and Born charges with their ground state (8 atoms, 4×4×4 k-mesh): 12 min on 4 vCPUs (AMD EPYC).", "Our DFT code, r²SCAN DFPT Γ-point phonons with their ground state (8 atoms, 4×4×4 k-mesh): 11 min on 16 vCPUs (AMD EPYC).", "pydefect, finite-size charge corrections, 13 runs: 1 to 3 s each on 4 vCPUs (AMD EPYC), summing to 30 s.", "Its runs, timed or not, include those on the perfect crystal, and the semilocal search for the defect's structures."]}}